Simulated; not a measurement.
{"formula": "Li4Ti3S8", "space_group": "R-3m", "property": "relaxed structure and formation energy", "method": {"name": "r²SCAN", "program": "dft", "known_error": "On compounds other than oxides and halides in our tests, it missed measured formation enthalpies by 0.06 eV per atom and volumes by 1.6% on average. Its competing phases and elements may have used any of our builds. Put on one zero, their energies agreed within 0.13 meV per atom in nine of ten, but about one magnetic run in fifty ended in another state."}, "notes": ["A learned potential took the relaxation's first steps, and DFT finished it. No distortion of lower symmetry was looked for, except any that an order of spins or orbitals brings, so the crystal may be unstable against one.", "The hull is built from a list of measured and predicted phases of these elements, in the same method. Most of those were relaxed by a learned potential and then loosely by DFT, which in a few left the potential's cell as it was.", "In our tests the cohesive energies of 22 transition metals missed by 0.4 eV per atom on average, and a compound carries its elements' errors in proportion.", "A label such as Li1 counts that element's sites, in the structure's order.", "The formation energy is relative to bcc Li, ω-Ti (lower in r²SCAN than its usual form) and orthorhombic S₈.", "Our list of phases has no other structure of this formula, so none was compared."], "caution": "Some of these results are doubtful; see the notes after them.", "values": {"formation_energy_eV_per_atom": -1.505, "energy_above_hull_meV_per_atom": 36, "cohesive_energy_eV_per_atom": 4.44, "band_gap_eV": 0.46, "gap_is_direct": true, "least_direct_gap_eV": 0.46, "density_g_per_cm3": 2.6, "volume_Å3_per_atom": 18.23, "magnetic_order": "none", "dimensions_of_bonding": 3, "is_polar": false, "nearest_neighbours_Å": {"Li–S": 2.39, "Ti–S": 2.43}, "neighbours": {"Li1": "6 S at 2.65 Å [LiS₆ octahedron, angles 79 to 101°]", "Li2": "6 S at 2.53 Å [LiS₆ octahedron]", "Li3": "4 S (1 at 2.39 and 3 at 2.44 Å) [LiS₄ tetrahedron, angles 97 to 120°]", "Ti": "6 S (4 at 2.43 and 2 at 2.45 Å) [TiS₆ octahedron]", "S1": "1 Li at 2.39 Å and 3 Ti at 2.45 Å", "S2": "2 Ti at 2.43 Å and 3 Li (1 at 2.44, 1 at 2.53 and 1 at 2.65 Å)"}, "shortest_distances_of_other_pairs_Å": {"Li–Li": 2.61, "Li–Ti": 3.52, "Ti–Ti": 3.52}, "lowest_mixture_of_other_formulas": [{"formula": "Li2TiS3", "space_group": "C2/m", "share_of_atoms": 0.8, "formation_energy_eV_per_atom": -1.552, "structure_is_from": "Alexandria"}, {"formula": "TiS2", "space_group": "P-3m1", "share_of_atoms": 0.2, "formation_energy_eV_per_atom": -1.498, "structure_is_from": "the Materials Project"}], "energy_above_that_mixture_meV_per_atom": 36}, "structure": {"cell": {"a": 7.039, "c": 19.112}, "sites": [["Li", "3a", 0, 0, 0], ["Li", "3b", 0, 0, 0.5], ["Li", "6c", 0, 0, 0.3635], ["Ti", "9d", 0.5, 0, 0.5], ["S", "6c", 0, 0, 0.2384], ["S", "18h", 0.1597, 0.8403, 0.0939]], "relaxed_in": "r²SCAN", "before_relaxation": {"source": "a calculated one from the Alexandria database", "space_group": "R-3m", "cell": {"a": 7.045, "c": 19.275}, "sites": [["Li", "3a", 0, 0, 0], ["Li", "3b", 0, 0, 0.5], ["Li", "6c", 0, 0, 0.363], ["Ti", "9d", 0.5, 0, 0.5], ["S", "6c", 0, 0, 0.2383], ["S", "18h", 0.1596, 0.8404, 0.0939]]}}, "notes_on_the_results": {"notes": ["With a gap as narrow as this crystal's, r²SCAN can put the wrong valley lowest, as it does in Ge.", "Through its 6 S, Li1 shares edges with 6 Ti, and corners with 12 Li (Li–S–Li 107 to 171°). Through its 6 S, Li2 shares faces with 2 Li, edges with 6 Ti, and corners with 6 Li (Li–S–Li 171°). Through its 4 S, Li3 shares a face with 1 Li, and corners with 3 Li (Li–S–Li 107°) and 9 Ti. Through its 6 S, Ti shares edges with 4 Li and 4 Ti, and corners with 6 Li.", "The relaxed crystal is itself among the listed phases, one from Alexandria.", "No moments survive from a start with parallel spins.", "The band gap is direct, at Γ.", "In r²SCAN, a gap as narrow as this crystal's is often half the real one, or less."]}, "run_times": {"relaxation_and_ground_state": ["The learned potential PET-MAD, first guess at the structure, which DFT may not use (15 atoms): 15 s on 4 vCPUs (AMD EPYC).", "r²SCAN single point, 3 runs (15 atoms): from 7 s (200 k-points) to 13 s (50 k-points, spin-polarised) on 4 vCPUs (AMD EPYC), summing to 27 s.", "r²SCAN relaxation (15 atoms, 4×4×4 k-mesh, 5 steps): 18 s on 4 vCPUs (AMD EPYC).", "r²SCAN single point with band energies (15 atoms, 108 k-points, bands at 60 k-points): 7 s on 16 vCPUs (Intel Xeon).", "r²SCAN single point with band energies, 4 runs (15 atoms, 108 k-points): from 10 s (bands at 12 k-points) to 14 s (bands at 26 k-points) on 4 vCPUs, summing to 49 s.", "Together these used 9.1 vCPU-minutes."]}}